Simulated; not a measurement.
{"formula": "ZrMoO4", "space_group": "C2/m", "property": "effective masses", "method": {"name": "r²SCAN+U without spin–orbit coupling or phonons, as the bare bands' conductivity masses, averaged over each edge's carriers at 300 K", "program": "The DFT code and BoltzTraP2 26.3.1", "known_error": "We have no test on magnets, whose masses depend strongly on the functional and the U."}, "notes": ["A carrier's mass is the harmonic mean over directions.", "The distance to the next band is the least at one k-point, among the states within 0.1 eV of the edge.", "The masses are averaged over magnetic domains.", "The moments are held in their order, which a real crystal may have lost at 300 K. Another order, even of nearly the same energy, can halve or double a heavy mass.", "These masses can depend strongly on the U, and with the same U two codes differed by a quarter in one of our tests. Real carriers in such a crystal may hop as small polarons, which are left out.", "The remaining notes are on the crystal's structure and ground state.", "The gap in r²SCAN+U may be too narrow, but a U on Mo or W can also open a gap in a crystal that is really a metal.", "r²SCAN+U can choose the wrong magnetic order, or give one to a crystal that really has none.", "With a U, an order of the d orbitals can distort a crystal far more than it really does."], "caution": "The crystal's structure or ground state is in some doubt; see the notes after the results.", "values": {"electron_mass_mₑ": 2.5, "electron_masses_by_direction_mₑ": {"at 28° from [101]": 1.3, "along b": 3.1, "at 11° from [10−1]": 8.0}, "electron_density_of_states_mass_mₑ": 5.2, "effective_density_of_conduction_states_at_300_K_per_cm3": 3e+20, "distance_to_the_next_conduction_band_of_its_spin_eV": 0.95, "hole_mass_mₑ": 2.7, "hole_masses_by_direction_mₑ": {"at 10° from c": 1.5, "along b": 4.0, "at 10° from the normal to the bc plane": 4.5}, "hole_density_of_states_mass_mₑ": 5.2, "effective_density_of_valence_states_at_300_K_per_cm3": 3e+20, "distance_to_the_next_valence_band_of_its_spin_eV": 0.18}, "structure": {"cell": {"a": 6.772, "b": 6.723, "c": 3.236, "beta": 91.34}, "sites": [["Zr", "2a", 0, 0, 0], ["Mo", "2d", 0, 0.5, 0.5], ["O", "4h", 0, 0.1984, 0.5], ["O", "4i", 0.3116, 0, 0.0122]], "relaxed_in": "r²SCAN+U (U = 2.7 eV on Mo)", "starting_structure": "a calculated one from the Alexandria database"}, "ground_state": {"method": "r²SCAN+U", "program": "dft", "energy_above_hull_meV_per_atom": 67, "magnetic_order": "antiferromagnetic"}, "notes_on_the_results": {"notes": ["The magnetic cell is twice as large as the crystal's primitive cell. That folds the bands, so the next band can be the same one, brought from another wavevector.", "The remaining notes are on the crystal's structure and ground state.", "The crystal's relaxation began in space group Cmmm with 6 atoms in the primitive cell, and didn't keep that symmetry.", "A U works against bonds between atoms of Mo or W, and favours moments in their place: in our tests with r²SCAN, it removed the pairs of MoO₂'s measured structure, and took the real La₂Mo₂O₇ from 9 to 67 meV per atom above the hull. Here such atoms have moments and lie near enough to bond, so those moments, the structure and any gap may be false, and the crystal may seem more stable than it is."]}, "run_times": {"this_property": ["r²SCAN+U single point with band energies, 6 runs (12 atoms, 256 k-points, spin-polarised): from 11 s (bands at 2 k-points) to 36 s (bands at 279 k-points) on 16 vCPUs (AMD EPYC), summing to 2.6 min.", "BoltzTraP2, band interpolation and Boltzmann transport (12 atoms, 6 bands, 672 irreducible k-points): 11 s on 4 vCPUs (AMD EPYC).", "Together these used 43 vCPU-minutes."]}}